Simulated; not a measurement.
{"material": "A free film of monoclinic (P2₁/c) Hf0.5Zr0.5O2 with (011) faces, 8 layers of cations thick, at its crystal's own lattice, with 1 × (3 O replaced by 2 N) on each face of the cell", "series": ["A free film of monoclinic (P2₁/c) Hf0.5Zr0.5O2 with (011) faces, 8 layers of cations thick, at its crystal's own lattice, with both faces ended alike. What changes is the ending.", "A free film of a compound in the phase monoclinic (P2₁/c) with (011) faces, 8 layers of cations thick, at its crystal's own lattice, with 1 × (3 O replaced by 2 N) on each face of the cell. What changes is the compound.", "A free film of Hf0.5Zr0.5O2 with faces that come from the fluorite cube's {110}, 8 layers of cations thick, at its crystal's own lattice, with 1 × (3 O replaced by 2 N) on each face of the cell. What changes is the phase and its face."], "method": "Plane-wave PAW DFT in VASP 6.6.1, with static nuclei and a 600 eV cutoff, on a neutral periodic film of Zr8Hf8O26N4 with 14 Å of vacuum and a dipole correction. It was cut from the crystal's r²SCAN+rVV10 structure (indexed on a cell of 5.107, 5.209 and 5.268 Å at 90.0°, 99.2° and 90.0°), with a face of 5.107 × 7.409 Å at 83.5°. Hf and Zr fill alternate planes, which cross the film. Energies are on a 3×1 k-mesh that is shifted off Γ. Levels are on a 2×2 one with Γ, which can miss a band's edge, and so are HSE06's energies, as differences from r²SCAN+rVV10's. One-shot HSE06 is HSE06's energy and levels on r²SCAN+rVV10's orbitals, without self-consistency. There is no vibrational energy, substrate or electrode. The learned potential PET-MAD, with an electrostatic term of ours, relaxed 1238 arrangements of a face on 1 cut of the crystal, with the inside held, and then 40 whole films. It also relaxed 2 starts made from the forms that like films take at another thickness or strain, in a smaller cell or in a like compound, or from its own with Hf and Zr exchanged. With steps from PET-MAD, r²SCAN+rVV10 relaxed 5 structures, and this is the lowest that keeps the phase. The others ended +0.23, +0.81, +0.84 and +0.85 eV from it. No larger cell was searched, and no other phase unless this film or a like one fell into it. Every atom was free, with no symmetry. The other functionals' values are single points on that structure and on its crystal's. By our own marks, a film keeps its phase if at most a twentieth of its middle layers' bonds break, as few are new, and as vectors they lie within 0.42 Å of the crystal's on average. A bond that moves by over 1.2 Å counts as broken.", "known_errors": ["We have no measured energy for this sort of ending.", "The crystals' ionisation energies in HSE06, one-shot or self-consistent, against 9 from photoemission on oxides and GaN: 7% off on average (our mark is 10%), and 3 are too large in size; the changes between them are 71% off (mark 50%), and 24 of 27 go the right way. This missed our marks.", "A search with twice the effort, from another seed, found a lower form, by over 0.02 J/m², in 3 of 34 films with an ending or moved ions that keep their phase. The largest gain was 0.09 J/m², or 8% of their mean surface energy.", "The records give the forms so found, but a film with no such start may have missed as much.", "In PBEsol, Quantum ESPRESSO's energies for each area differ from VASP's by 1.1% on average, in 82 of our bare films.", "On average over the 306 of our bare Hf0.5Zr0.5O2 films that had both, one-shot HSE06 differs from self-consistent HSE06 by 0.2% in the energy for each area, +0.05 eV (+0.6%) in the ionisation energy and +0.13 eV (+2.4%) in the gap."], "thickness_at_the_crystal's_density_nm": 1.47, "r²SCAN+rVV10_phase": "Of the 78 bonds that its middle has as cut, it has broken 0, and it has made 0 new. As vectors they lie 0.10 Å from the crystal's. The coordination there is 6.8. So it keeps its phase.", "energies": {"about": "The film's energy over that of its crystal and the gases, for the area of its two faces, so it's their mean. The cell takes up 4 NH3 and gives off 6 H2O, as free molecules at 0 K.", "surface_energy_J_per_m2": {"r²SCAN+rVV10": 3.994, "r²SCAN": 3.727, "PBEsol": 3.398, "LDA": 3.779, "one-shot HSE06": 3.414, "HSE06": 3.411, "spread_as_percent_of_the_main_value": 15}, "the_compound's_usual_phase": "monoclinic (P2₁/c)", "the_film's_energy_over_that_phase's_crystal_and_the_gases_meV_per_cation": {"r²SCAN+rVV10": 1171.3, "r²SCAN": 1093.1, "PBEsol": 996.7, "LDA": 1108.4, "one-shot HSE06": 1001.4, "HSE06": 1000.4}, "coverage": "2.66 × (3 O replaced by 2 N) per nm²", "energy_of_the_change_from_the_bare_film_eV": {"for": "each (3 O replaced by 2 N)", "r²SCAN+rVV10": 4.94, "r²SCAN": 4.835, "PBEsol": 4.316, "LDA": 4.744, "one-shot HSE06": 4.382, "HSE06": 4.379, "methods_agree_on_the_sign": "yes"}}, "r²SCAN+rVV10_stress": {"about": "The film's stress beyond its crystal's, as the mean of its two faces. It's positive where a face would shrink, and x is along the cell's first axis.", "surface_stress_N_per_m": {"xx": -1.96, "yy": 2.94, "xy": 1.44}}, "levels_eV": {"the_top's_vacuum_over_the_bottom's": {"r²SCAN+rVV10": -0.04, "r²SCAN": -0.04, "PBEsol": -0.04, "LDA": -0.04, "HSE06": -0.04}, "about_the_edges": "Against the vacuum beside each face. The film's own edges are its last filled and first empty levels, wherever in the film they lie. The crystal's edges are those of the bulk, placed by the mean potential at the middle layers' cations, so they leave out surface states and confinement.", "the_film's_own_edges": {"r²SCAN+rVV10": {"top": {"ionisation_energy": 5.25, "electron_affinity": 1.47}, "bottom": {"ionisation_energy": 5.29, "electron_affinity": 1.51}, "gap": 3.78}, "one-shot HSE06": {"top": {"ionisation_energy": 5.91, "electron_affinity": 1.26}, "bottom": {"ionisation_energy": 5.95, "electron_affinity": 1.3}, "gap": 4.65}, "HSE06": {"top": {"ionisation_energy": 5.79, "electron_affinity": 1.26}, "bottom": {"ionisation_energy": 5.82, "electron_affinity": 1.3}, "gap": 4.53}}, "the_crystal's_edges": {"r²SCAN+rVV10": {"top": {"ionisation_energy": 5.31, "electron_affinity": 1.05}, "bottom": {"ionisation_energy": 5.35, "electron_affinity": 1.09}, "gap": 4.27}, "one-shot HSE06": {"top": {"ionisation_energy": 6.05, "electron_affinity": 0.6}, "bottom": {"ionisation_energy": 6.09, "electron_affinity": 0.64}, "gap": 5.45}, "HSE06": {"top": {"ionisation_energy": 5.88, "electron_affinity": 0.53}, "bottom": {"ionisation_energy": 5.92, "electron_affinity": 0.57}, "gap": 5.35}}, "change_in_the_crystal's_ionisation_energy_from_the_bare_film_as_the_faces'_mean": {"r²SCAN+rVV10": -0.98, "one-shot HSE06": -0.97, "HSE06": -1.07, "methods_agree_on_the_sign": "yes"}}, "r²SCAN+rVV10_structure": {"about": "Coordinations are Hoppe's effective ones, with their weighted bond lengths. An anion's charge is Bader's, with its hydrogens'. A face's anions are those down to 1.2 Å under its outer layer of cations.", "space_group_within_0.05_A": "P1", "its_cut_leaves_two_like_faces": true, "the_crystal": {"coordination": 6.7, "bond_A": 2.134, "bader_charge_e": 2.66, "anions": ["4 O on 3 cations at 2.09 Å, -1.31 e", "4 O on 4 cations at 2.20 Å, -1.36 e"]}, "layers_of_cations_from_the_top": {"coordination": [4.6, 6.1, 6.8, 6.7, 6.7, 6.8, 6.1, 4.6], "bond_A": [2.06, 2.14, 2.146, 2.131, 2.131, 2.148, 2.141, 2.058], "bader_charge_e": [2.44, 2.56, 2.64, 2.66, 2.66, 2.63, 2.56, 2.44]}, "spacings_between_them_A": [1.382, 2.127, 1.539, 2.154, 1.536, 2.134, 1.375], "their_changes_from_the_crystal's_percent": [-10.1, -0.7, 0.1, 0.5, -0.1, -0.4, -10.6], "each_face's_anions_and_any_foreign_ones_inside": {"top": ["4 O on 3 cations at 2.15 Å, -1.35 e"], "bottom": ["4 O on 3 cations at 2.15 Å, -1.35 e"], "inside": ["4 N on 4 cations at 2.12 Å, -1.63 e"]}, "cell_A": [[5.107, 0.0, 0.0], [0.842, 7.361, 0.0], [0.0, 0.0, 27.3]], "fractional_positions": {"O": "0.8554 0.1156 0.7440; 0.7930 0.6287 0.7381; 0.3951 0.1609 0.7132; 0.2743 0.8225 0.7087; 0.4264 0.4876 0.6641; 0.3226 0.0080 0.6118; 0.9497 0.6198 0.6039; 0.8448 0.1432 0.5974; 0.4852 0.6616 0.5714; 0.3510 0.3403 0.5668; 0.9927 0.8669 0.5349; 0.8901 0.3863 0.5303; 0.5101 0.9982 0.5227; 0.4101 0.5127 0.4758; 0.0336 0.1241 0.4702; 0.9305 0.6480 0.4645; 0.5789 0.1672 0.4320; 0.4424 0.8460 0.4282; 0.0796 0.3728 0.4023; 0.9754 0.8882 0.3964; 0.5974 0.5026 0.3866; 0.4922 0.0191 0.3345; 0.6545 0.6805 0.2900; 0.5275 0.3445 0.2871; 0.1342 0.8901 0.2613; 0.0644 0.3908 0.2560", "Hf": "0.6249 0.9094 0.7268; 0.0593 0.6281 0.6764; 0.6754 0.4163 0.6018; 0.1538 0.1301 0.5452; 0.7577 0.9237 0.4662; 0.2392 0.6321 0.4100; 0.8315 0.4289 0.3285; 0.2631 0.1455 0.2791", "Zr": "0.6571 0.3657 0.7215; 0.0900 0.0830 0.6706; 0.6843 0.8793 0.5894; 0.1666 0.5877 0.5332; 0.7695 0.3816 0.4544; 0.2471 0.0953 0.3982; 0.8624 0.8840 0.3234; 0.2976 0.5996 0.2720", "N": "0.9214 0.3599 0.6700; 0.8119 0.8814 0.6644; 0.1127 0.6288 0.3347; 0.9985 0.1538 0.3310"}}, "run_times": ["a crystal's r²SCAN+rVV10 relaxation in VASP, with steps from PET-MAD (12 atoms): 255 s on 16 vCPUs (AMD EPYC).", "a search of the faces with the learned potential PET-MAD, 5 runs (46 to 48 atoms): 185 to 472 s each on 16 vCPUs (AMD EPYC, Intel Xeon).", "a film's r²SCAN+rVV10 relaxation in VASP, with steps from PET-MAD, 6 runs (46 to 48 atoms): 394 to 634 s each on 16 vCPUs (AMD EPYC, Intel Xeon).", "relaxations with the learned potential PET-MAD, 4 runs (46 to 48 atoms): 25 to 38 s each on 8 vCPUs (AMD EPYC, Intel Xeon).", "a film's single points in VASP, in r²SCAN+rVV10, r²SCAN, PBEsol and the LDA, with Bader's charges by critic2, 2 runs (46 to 48 atoms): 831 to 848 s each on 16 vCPUs (AMD EPYC, Intel Xeon).", "a film's one-shot HSE06 single point in VASP, after one in r²SCAN+rVV10, 2 runs (46 to 48 atoms): 485 to 749 s each on 16 vCPUs (AMD EPYC).", "a film's HSE06 single point in VASP, after one in r²SCAN+rVV10, 2 runs (46 to 48 atoms): 6,863 to 6,881 s each on 32 vCPUs (AMD EPYC).", "a crystal's single points in VASP, in r²SCAN+rVV10, r²SCAN, PBEsol and the LDA, with Bader's charges by critic2 (12 atoms): 194 s on 8 vCPUs (Intel Xeon).", "a crystal's one-shot HSE06 single point in VASP, after one in r²SCAN+rVV10, 2 runs (12 atoms): 210 to 284 s each on 8 vCPUs (AMD EPYC).", "a crystal's HSE06 single point in VASP, after one in r²SCAN+rVV10, 2 runs (12 atoms): 754 to 929 s each on 32 vCPUs (AMD EPYC, Intel Xeon).", "a crystal's single points in VASP, in r²SCAN+rVV10, r²SCAN, PBEsol and the LDA, with Bader's charges by critic2 (12 atoms): 322 s on 16 vCPUs (AMD EPYC).", "a molecule's r²SCAN+rVV10 relaxation in VASP, and its single points in the other functionals, 2 runs (3 to 4 atoms): 344 to 457 s each on 16 vCPUs (AMD EPYC, Intel Xeon)."]}